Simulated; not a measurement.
{"formula": "Hf10MnSb5", "space_group": "I422", "property": "relaxed structure and formation energy", "method": {"name": "r²SCAN", "program": "dft", "known_error": "On magnetic metals in our tests, it missed measured formation enthalpies by 0.08 eV per atom and volumes by 2% on average. Its competing phases and elements may have used any of our builds. Put on one zero, their energies agreed within 0.13 meV per atom in nine of ten, but about one magnetic run in fifty ended in another state."}, "notes": ["A learned potential took the relaxation's first steps, and DFT finished it. No distortion of lower symmetry was looked for, except any that an order of spins or orbitals brings, so the crystal may be unstable against one.", "The values with spin–orbit coupling rest on a further run, with no atom moved and the spins started along c. All the others leave it out.", "The hull is built from a list of measured and predicted phases of these elements, in the same method. Most of those were relaxed by a learned potential and then loosely by DFT, which in a few left the potential's cell as it was.", "In our tests the cohesive energies of 22 transition metals missed by 0.4 eV per atom on average, and a compound carries its elements' errors in proportion.", "The states at the Fermi level are averaged over about 0.1 eV.", "A label such as Hf1 counts that element's sites, in the structure's order.", "Our list of phases has no other structure of this formula, so none was compared.", "The relaxed crystal is itself among the listed phases, one from the Materials Project.", "r²SCAN can give a metal moments that are too large, or that the real one lacks, and can choose the wrong order."], "structure": {"cell": {"a": 11.001, "c": 5.557}, "sites": [["Hf", "4c", 0, 0.5, 0], ["Hf", "16k", 0.076, 0.218, 0.2412], ["Mn", "2a", 0, 0, 0], ["Sb", "2b", 0, 0, 0.5], ["Sb", "8j", 0.1641, 0.6641, 0.25]], "relaxed_in": "r²SCAN", "before_relaxation": {"source": "a calculated one from the Materials Project", "space_group": "I422", "cell": {"a": 10.992, "c": 5.553}, "sites": [["Hf", "4c", 0, 0.5, 0], ["Hf", "16k", 0.0762, 0.2178, 0.2404], ["Mn", "2a", 0, 0, 0], ["Sb", "2b", 0, 0, 0.5], ["Sb", "8j", 0.1641, 0.6641, 0.25]]}}, "values": {"formation_energy_eV_per_atom": -0.518, "energy_above_hull_meV_per_atom": 0, "cohesive_energy_eV_per_atom": 5.49, "band_gap_eV": 0.0, "states_at_fermi_level_per_eV_per_atom": 0.66, "unenhanced_sommerfeld_coefficient_mJ_per_K2_per_mol_of_atoms": 1.56, "density_g_per_cm3": 12.09, "volume_Å3_per_atom": 21.02, "magnetic_order": "antiferromagnetic", "kind_of_order_is_decided_in_this_method": true, "net_moment_μB_per_formula_unit": 0.0, "formation_energy_with_spin_orbit_eV_per_atom": -0.521, "band_gap_with_spin_orbit_eV": 0.0, "states_at_fermi_level_with_spin_orbit_per_eV_per_atom": 0.65, "dimensions_of_bonding": 3, "is_polar": false, "nearest_neighbours_Å": {"Hf–Hf": 2.78, "Mn–Sb": 2.78, "Hf–Mn": 2.87, "Hf–Sb": 2.91}, "neighbours": {"Hf1": "10 Hf (2 at 2.78, 4 at 3.48 and 4 at 3.52 Å) and 4 Sb at 2.91 Å", "Hf2": "1 Mn at 2.87 Å, 5 Sb at 2.92 to 3.26 Å and 9 Hf at 3.16 to 3.63 Å", "Mn": "2 Sb at 2.78 Å and 8 Hf at 2.87 Å", "Sb1": "2 Mn at 2.78 Å and 8 Hf at 2.92 Å", "Sb2": "10 Hf at 2.91 to 3.26 Å"}, "shortest_distances_of_other_pairs_Å": {"Sb–Sb": 3.86}, "lowest_mixture_of_other_formulas": [{"formula": "Hf5Sb3", "space_group": "I4/mcm", "share_of_atoms": 0.5, "formation_energy_eV_per_atom": -0.557, "structure_is_by_analogy": true}, {"formula": "Hf5MnSb2", "space_group": "I4/mcm", "share_of_atoms": 0.5, "formation_energy_eV_per_atom": -0.452, "structure_is_from": "the Materials Project"}], "energy_above_that_mixture_meV_per_atom": -14}, "notes_on_the_results": {"notes": ["The formation energy is relative to hcp Hf, antiferromagnetic δ-Mn (lower in r²SCAN than its usual form) and rhombohedral Sb."]}, "run_times": {"relaxation_and_ground_state": ["The learned potential PET-OMat, first guess at the structure, which DFT may not use (16 atoms): 11 s on 4 vCPUs (AMD EPYC).", "r²SCAN single point, 4 runs (16 atoms, spin-polarised): from 49 s (24 k-points) to 12 min (320 k-points) on 4 vCPUs, summing to 15 min.", "r²SCAN single point, 2 runs (32 atoms, spin-polarised, light settings): 6 s (80 k-points) and 6 s (96 k-points) on one H100 GPU.", "r²SCAN single point, 2 runs (32 atoms, spin-polarised): 40 s (80 k-points, light settings) and 63 s (160 k-points) on 16 vCPUs (AMD EPYC).", "r²SCAN relaxation (16 atoms, 160 k-points, spin-polarised, 5 steps): 65 s on 16 vCPUs (Intel Xeon).", "r²SCAN relaxation (32 atoms, 72 k-points, spin-polarised, 4 steps): 6 s on one H100 GPU.", "r²SCAN single point with band energies (32 atoms, 160 k-points, bands at 60 k-points, spin-polarised): 3.1 min on 16 vCPUs (AMD EPYC).", "r²SCAN single point with density of states (32 atoms, 32 k-points, 256-point k-mesh for the density of states, spin-polarised): 60 s on 16 vCPUs (AMD EPYC).", "r²SCAN+SOC single point with density of states (32 atoms, 32 k-points, 256-point k-mesh for the density of states): 17 s on one H100 GPU.", "Together these used 2.9 vCPU-hours and 35 s of an H100."]}}